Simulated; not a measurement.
{"formula": "Na3AgO2", "space_group": "Ibam", "property": "point defect", "of": {"defect": "Na vacancy", "site": ["Na", "8g", 0, 0.2604, 0.25]}, "method": {"name": "HSE06 supercell at one k-point, with the atoms held where r²SCAN left them after a search in PBEsol, and corrected for its size", "program": "VASP 6.6.1, with our DFT code for the band gap and the permittivities, and pydefect 0.10.1 for the correction"}, "notes": ["The remaining notes are on the crystal's structure and ground state.", "r²SCAN puts Cu's and Ag's filled d levels too high, so such a compound's gap is typically 0.8 to 1.5 eV too narrow, and can close."], "caution": "Some of these results are doubtful; see the notes after them.", "values": {"host_band_gap_eV": 2.28, "stable_charges": [0, -1], "further_charges_may_be_stable": true, "transition_levels": [{"charges": "0/-1", "above_valence_band_eV": null, "below_conduction_band_eV": null}]}, "structure": {"cell": {"a": 5.432, "b": 10.843, "c": 5.882}, "sites": [["Na", "4a", 0, 0, 0.25], ["Na", "8g", 0, 0.2604, 0.25], ["Ag", "4d", 0.5, 0, 0], ["O", "8j", 0.2258, 0.1353, 0]], "relaxed_in": "r²SCAN", "starting_structure": "a measured one from the Crystallography Open Database"}, "ground_state": {"method": "r²SCAN", "program": "our DFT code", "energy_above_hull_meV_per_atom": 0, "magnetic_order": "none"}, "notes_on_the_results": {"notes": ["Charges from +1 to −1 were calculated, in a supercell of 60 atoms whose images lie 10.2 Å apart. There, at one mean-value k-point, away from Γ, VASP relaxed eight defect structures with PBEsol, and then, with r²SCAN, the best at each charge that the defect held. A relaxation stops, often at its first step in the second functional, once it is predicted to gain under 4 meV more in the first or 8 meV in the second, and that gain is counted. One that runs out of steps may have up to 50 meV left. The size correction (after Kumagai and Oba) uses a static permittivity of 6.8 to 7.1 by axis. Of two sites it is on the one that is lowest at a charge of −1, by 0.41 eV in PBEsol. Its other charges were started only there, and on another site its levels may differ.", "VASP then ran HSE06 on two of the defect's structures and on the perfect cell, with the atoms held. Those are the states that were stable in r²SCAN or might become so, and the hybrid hasn't tested any other charge. The valence-band top is the perfect cell's highest level, moved by r²SCAN's step from its k-point to the true top, and the gap of 2.3 eV is HSE06's by our DFT code.", "As the Fermi level rises through the gap, the defect's charge goes from 0 to −1. (0/−1) isn't settled: at a charge of 0, the search for a trapped hole found only one that has at most a quarter of its orbital on any one atom, and whose depth this method can't give. Such a carrier can still be a small polaron that one atom shares with its neighbours. By r²SCAN or r²SCAN+rVV10, with the self-interaction taken out, most that we examined had over two thirds of their orbital on seven atoms. It isn't known whether the defect can turn positive.", "Counting from the valence-band top, the study from r²SCAN's energies, in the same gap, has (0/−1) not settled.", "At a charge of −1, its 4 nearest O (at first 2.35 to 2.38 Å away) move about 0.15 Å outwards, and its 3 nearest Na (at first 2.73 to 2.82 Å away) move by 0.2 to 0.4 Å inwards.", "In HSE06 some of the charge is in a band at a charge of 0, so that state is left out.", "These further numbers aren't settled. A state at a charge of 0 isn't counted, since some of the charge is in a band. If it is counted, then by HSE06's own states, at 0 and −1, (0/−1) lies 0.32 eV above the valence-band top. The energy of a hole in a wide orbital depends on the cell. At its one k-point, the perfect crystal's highest filled level lies 0.22 eV below the valence-band top, and the hole gains up to 0.15 eV by exchange with itself.", "The remaining notes are on the crystal's structure and ground state.", "Learned potentials relaxed some other structures of this formula and put them higher, and DFT didn't calculate them, so one may still be lower."], "on_the_method": {"known_error": "This sort of defect wasn't checked systematically, but donors' levels deeper than 0.1 eV were 0.3 eV from measured ones on average, and anion vacancies' 0.5 eV."}}, "run_times": {"this_property": ["Our DFT code, r²SCAN single point (12 atoms, 72 k-points): 8 s on 4 vCPUs (AMD EPYC).", "Our DFT code, HSE06 single point with band energies (12 atoms, 75 k-points, bands at 1 k-point): 37 s on 16 vCPUs (AMD EPYC).", "Our DFT code, r²SCAN single point with band energies (12 atoms, 135 k-points, bands at 4 k-points): 12 s on 4 vCPUs (AMD EPYC).", "Our DFT code, r²SCAN DFPT Γ-point phonons, permittivity and Born charges with their ground state (12 atoms, 96 k-points, further k-points of its own for the field's response): 38 s on 16 vCPUs (AMD EPYC).", "pydefect, finite-size charge corrections, 13 runs: 1 to 3 s each on 4 vCPUs (AMD EPYC), summing to 30 s.", "Its runs, timed or not, include those on the perfect crystal, and the semilocal search for the defect's structures."]}}